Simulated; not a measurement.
{"formula": "Hg2SnF8", "space_group": "C2/m", "property": "band gap", "method": {"name": "HSE06, without phonons or spin–orbit coupling, but for the values that name the coupling", "program": "dft", "known_error": "In our tests on 31 oxides and halides of Zn, Cd, Ga, In, Ge, Sn or Sb, HSE06's gap was nearly always narrower than the measured one, by 0.55 eV on average."}, "notes": ["HSE06's band edges were sought on its k-mesh, at points where the ground state's bands lie at or near their edges, and where its own levels pointed to a narrower gap. So a place that symmetry doesn't fix is usually taken from those bands, and is only rough.", "The change that spin–orbit coupling makes to the gap is from HSE06 made self-consistent with it.", "Coordinates of k are in the reciprocal axes of the conventional cell."], "structure": {"cell": {"a": 9.487, "b": 7.536, "c": 4.668, "beta": 108.27}, "sites": [["Hg", "4i", 0.3437, 0, 0.6408], ["Sn", "2a", 0, 0, 0], ["F", "4i", 0.1257, 0, 0.7371], ["F", "4i", 0.4101, 0, 0.201], ["F", "8j", 0.1348, 0.1812, 0.2495]], "relaxed_in": "r²SCAN", "starting_structure": "a calculated one from the Alexandria database"}, "values": {"band_gap_eV": 3.37, "gap_type": "indirect", "valence_top_at": "near k = (0.12, 0.04, 0.34)", "conduction_bottom_at": "Γ", "least_direct_gap_eV": 3.79, "least_direct_gap_at": "Γ", "band_gap_with_spin_orbit_eV": 3.26, "least_direct_gap_with_spin_orbit_eV": 3.63}, "ground_state": {"method": "r²SCAN", "program": "dft", "energy_above_hull_meV_per_atom": 6, "band_gap_eV": 2.11, "band_gap_with_spin_orbit_eV": 1.99, "magnetic_order": "none"}, "run_times": {"this_property": ["HSE06 single point with band energies, 2 runs (11 atoms): 14 s (30 k-points, bands at 2 k-points) and 15 s (60 k-points, bands at 5 k-points) on 16 vCPUs (Intel Xeon).", "HSE06+SOC single point with band energies (11 atoms, 30 k-points, bands at 2 k-points): 34 s on 16 vCPUs (AMD EPYC).", "Together these used 17 vCPU-minutes."]}}